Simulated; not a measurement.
{"formula": "KNbOCl4", "space_group": "C2", "property": "Bader charges", "method": {"name": "r²SCAN+rVV10, with Bader's analysis of the density", "program": "our DFT code", "known_error": "In our tests on over 100 crystals, our DFT code's and VASP's mean charges of an element differed by 0.01 e in the median, and by about 0.3 e at most, in perchlorates, where our DFT code's match a calculation with all the electrons."}, "notes": ["A Bader charge is not an oxidation state: in a salt it's usually smaller, and in an alloy it also counts how the atoms share the space.", "Our own script averages the atoms' charges, and gives any maximum of the density on a bond between two like atoms of a non-metal or metalloid to those atoms.", "The remaining notes are on the crystal's structure and ground state.", "The gap of a halide in r²SCAN+rVV10 is typically 25 to 35% too narrow, by our tests."], "structure": {"cell": {"a": 12.165, "b": 3.996, "c": 7.144, "beta": 107.76}, "sites": [["K", "2a", 0, 0, 0], ["Nb", "2b", 0, 0.5613, 0.5], ["O", "2b", 0, 1.0016, 0.5], ["Cl", "4c", 0.1415, 0.493, 0.3334], ["Cl", "4c", 0.1463, 0.4933, 0.8106]], "relaxed_in": "r²SCAN+rVV10", "starting_structure": "a calculated one, made by putting other elements into a structure from the Materials Project or the Crystallography Open Database and relaxing it with the learned potential PET-OMat"}, "values": {"mean_charges_e": {"K": 0.87, "Nb": 2.6, "O": -1.04, "Cl": -0.6}, "mean_basin_volumes_Å3": {"K": 20.2, "Nb": 10.4, "O": 15.0, "Cl": 29.9}}, "ground_state": {"method": "r²SCAN+rVV10", "program": "our DFT code", "energy_above_hull_meV_per_atom": 0, "magnetic_order": "none"}, "run_times": {"this_property": ["Our DFT code, r²SCAN+rVV10 single point with Bader charges (7 atoms, 225 k-points): 23 s on 4 vCPUs (AMD EPYC)."]}}